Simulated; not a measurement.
{"formula": "NaFePO4", "space_group": "Pnma", "property": "band gap", "method": {"name": "HSE06, without phonons or spin–orbit coupling", "program": "dft", "known_error": "In our tests on 44 magnetic insulators of 3d metals, HSE06 missed the measured gap, mostly an edge of absorption, by 0.7 eV on average, and was usually too wide."}, "notes": ["Whether the gap is direct is judged in the zone of the magnetic cell, which is twice as large as the crystal's primitive cell and folds its bands.", "Excitations within a partly filled d shell can absorb light far below this gap.", "The remaining notes are on the crystal's structure and ground state.", "r²SCAN+U can choose the wrong magnetic order, or give one to a crystal that really has none."], "caution": "The crystal's structure or ground state is in some doubt; see the notes after the results.", "values": {"band_gap_eV": 4.21, "gap_type": "indirect, but nearly direct", "least_direct_gap_eV": 4.22, "sizes_of_the_largest_moments_within_atomic_spheres_μB": {"Fe": 3.4}}, "structure": {"cell": {"a": 10.137, "b": 6.267, "c": 5.112}, "sites": [["Na", "4a", 0, 0, 0], ["Fe", "4c", 0.1584, 0.25, 0.4927], ["P", "4c", 0.3151, 0.25, 0.9861], ["O", "4c", 0.1675, 0.25, 0.8993], ["O", "4c", 0.3305, 0.25, 0.2861], ["O", "8d", 0.1171, 0.5499, 0.3741]], "relaxed_in": "r²SCAN+U (U = 2.5 eV on Fe)", "starting_structure": "a calculated one from the Materials Project"}, "ground_state": {"method": "r²SCAN+U", "program": "dft", "energy_above_hull_meV_per_atom": 45, "band_gap_eV": 3.46, "magnetic_order": "antiferromagnetic"}, "notes_on_the_results": {"notes": ["The remaining notes are on the crystal's structure and ground state.", "The crystal lies 45 meV per atom above another structure of this formula, a measured one (COD 4001804) in space group Pnma too but with its atoms arranged differently."]}, "run_times": {"this_property": ["HSE06 single point with band energies (56 atoms, 8 k-points, bands at 5 k-points, spin-polarised): 79 s on 32 vCPUs (AMD EPYC)."]}}